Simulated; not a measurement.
{"formula": "RhAs2O6", "space_group": "C2/m", "property": "orbital make-up of the electronic states", "method": {"name": "r²SCAN, with Löwdin's projections of the states", "program": "our DFT code", "known_error": "In our tests on 61 crystals, our DFT code and VASP agreed within 0.05 eV on a centre and 1 point on a share nine times in ten, but another choice of orbitals often changes a share by 10 to 60% of itself, and typically moves a centre by 0.1 eV, or by 0.3 for an early metal's d and 0.7 for a metal's p."}, "notes": ["Our DFT code projects the states on free atoms' orbitals, made orthogonal by Löwdin's method, and our own script averages over energy, so counts and shares are approximate.", "A shell's centre is the mean energy of the middle 80% of its filled states, over all its element's atoms, and its marks are the means around their 10% and 90% points. Its count includes its share of the bonds, so a formally empty shell has one too.", "What a shell has below the lowest energy that is counted, as in the 2s bands of N, O and F, is left out, so its count can be short.", "Energies are from the valence-band top, and states are counted down to −12 eV, or −17 for As 4s. A shell may have gaps between its marks, so its centre is a mean and needn't be a level. Weight in a distant band can pull a mark far out, and the centre too.", "The shares of the highest filled and the lowest empty state are means over any states that are degenerate with them. Those within 0.3 eV can differ, since a flatter band nearby can outweigh that state.", "The rest of the states lies in shells that aren't named, such as most elements' outer s, or in no orbital, as between the atoms. Most metals' empty p shells aren't projected on, so their neighbours' counts and shares take in part of that weight.", "The remaining notes are on the crystal's structure and ground state.", "r²SCAN can choose the wrong magnetic order, or give one to a crystal that really has none."], "caution": "The crystal's structure or ground state is in some doubt; see the notes after the results.", "structure": {"cell": {"a": 4.927, "b": 8.241, "c": 4.582, "beta": 95.34}, "sites": [["Rh", "2a", 0, 0, 0], ["As", "4h", 0, 0.3344, 0.5], ["O", "4i", 0.3871, 0, 0.7195], ["O", "8j", 0.1679, 0.1838, 0.2774]], "relaxed_in": "r²SCAN", "starting_structure": "a calculated one from the Open Quantum Materials Database"}, "values": {"filled_shells": {"Rh 4d": {"electrons_per_atom": 7.6, "centre_eV": -1.5, "lower_mark_eV": -5.6, "upper_mark_eV": -0.3}, "As 4s": {"electrons_per_atom": 0.7, "centre_eV": -11.87, "lower_mark_eV": -13.6, "upper_mark_eV": -7.9}, "As 4p": {"electrons_per_atom": 1.2, "centre_eV": -7.77, "lower_mark_eV": -9.1, "upper_mark_eV": -5.2}, "O 2p": {"electrons_per_atom": 4.8, "centre_eV": -5.12, "lower_mark_eV": -8.6, "upper_mark_eV": -2.8}}, "shares_within_0.3_eV_of_the_valence_band_top_percent": {"Rh 4d": 67, "O 2p": 25, "As 4p": 1, "As 4s": 1, "the rest": 7}, "shares_within_0.3_eV_of_the_conduction_band_bottom_percent": {"Rh 4d": 62, "O 2p": 20, "As 4s": 5, "As 4p": 2, "the rest": 12}, "shares_of_the_highest_filled_state_percent": {"Rh 4d": 63, "O 2p": 29, "As 4s": 1, "the rest": 7}, "shares_of_the_lowest_empty_state_percent": {"Rh 4d": 63, "O 2p": 19, "As 4s": 4, "As 4p": 2, "the rest": 12}}, "ground_state": {"method": "r²SCAN", "program": "our DFT code", "energy_above_hull_meV_per_atom": 62, "magnetic_order": "antiferromagnetic"}, "notes_on_the_results": {"notes": ["The remaining notes are on the crystal's structure and ground state.", "The crystal's relaxation began in space group P-31m with 9 atoms in the primitive cell, and didn't keep that symmetry.", "Against the structure on which the magnetic orders were first compared, the lowest one's relaxation strains the crystal by up to 5.9% and shifts atoms by up to 0.10 Å.", "Without a U, the gap in r²SCAN of a compound with moments on an open d shell can be several times too narrow.", "The ground state leaves out spin–orbit coupling, which is strong on Rh, and can change or remove the moments, and with them the order and any gap."]}, "run_times": {"this_property": ["Our DFT code, r²SCAN single point with density of states (18 atoms, 175 k-points, 1,053-point k-mesh for the density of states, spin-polarised): 2.0 min on 16 vCPUs (Intel Xeon)."]}}